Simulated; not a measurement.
{"material": "amorphous Ti₀.₆Sc₀.₄O₁.₈ on InAs", "family": "amorphous insulators on silicon, germanium and other cubic channels", "design": {"channel": "InAs", "host": "Ti", "guest": "Sc", "share": 0.4, "nitrogen": 0}, "what": "one periodic stack of amorphous Ti₀.₆Sc₀.₄O₁.₈ and InAs(001), with two interfaces", "formula": "In48Sc22Ti33As40O111", "method": "A stack is periodic, with two abrupt interfaces on InAs(001), and has no native oxide, interlayer, hydrogen or fixed charge. Both of the channel's faces end in In. The insulator has just enough extra anions to take the electrons of the faces' cut bonds. The insulator was melted and quenched between the faces by the learned potential PET-MAD, with every mass set to 25 u, under restraints that keep the channel whole, its back bonds free of anions, the anions apart and the film unpolarised. Then r²SCAN relaxed it for up to about eight steps at one k-point, with the channel's inner planes held, and lined up the two sides by the potentials at their atoms. The insulator's edges are medians over 6 cells of the glass alone, which PET-MAD quenched and r²SCAN relaxed. They are from PBE0 with 1/ε∞ of exact exchange, in one snapshot of PET-MAD's zero-point and 300 K vibrations. The channel's edges are HSE06's at r²SCAN's lattice, with the valence edge raised as spin–orbit coupling raises r²SCAN's. The code is our DFT code, but for the channel's lattice and spin–orbit shift and the glass's ε∞, which are VASP's.", "check_against_measurements": {"summary": "This method failed its check, against internal photoemission from one group on 12 channels and photoemission from seven groups on silicon. Between channels, a change in the insulator's conduction edge over the channel's valence edge was 0.68 eV off (root mean square), where 0.5 was allowed and predicting no change gives 0.70. A change of insulator was 0.69 eV off for electrons, against 0.64, and 0.87 for holes, against 0.92. Without silica, both were about twice as far off as predicting no change. Against internal photoemission, the conduction edges of insulators other than silica lay 0.5 eV too low on silicon, on average, and 0.5 eV too high on germanium. Barriers for holes were 0.7 eV too high on average, and Al₂O₃'s and HfO₂'s on silicon 0.9 to 2.3 eV too high. Nine of the alloy channels weren't compared, SiGe among them. The channel's gap, which the barrier for electrons subtracts, is unchecked, as are the density, the permittivity and the bonds.", "properties": {}}, "caveats": ["The potential feels no long-range field, and it sets where the ions near the interface end up, and so the interface's dipole. Melting eight pairs again in r²SCAN moved their mean barriers by up to 0.7 eV, and the standard errors leave that out.", "A stack has a gap if r²SCAN gives it over 0.3 eV at its one k-point. The others are averaged in, and the mean is unsound if they are the majority.", "By our own rule, a cell is partly crystallised if its cations' strongest Bragg peak is over half a perfect crystal's. Glassy ones have 0.15 to 0.4 of it, and some lie between.", "The hybrid's gaps of these glasses can miss those of real films by about 2 eV either way. Silica's is 9.9 eV against a measured 8.9 (Afanas'ev and Stesmans, 2000)."], "this_stack": {"electron_barrier_ev": 2.286, "hole_barrier_ev": 2.426, "r2scan_gap_at_one_k_point_ev": 1.165}, "mean_of_all_stacks": {"electron_barrier_ev": 2.243, "hole_barrier_ev": 2.469, "percent_with_a_gap": 100.0}, "partly_crystallised": false, "strongest_bragg_peak_of_the_cations": 0.247, "mean_atom_of_the_channel_faces": {"bonds_to_insulator_anions": 2.562, "bonds_to_insulator_cations": 0.375, "bonds_along_the_face": 0.0, "share_with_under_four_bonds": 0.0}, "largest_force_left_ev_angstrom": 0.136, "quench_ps": 13.8, "structure_from_learned_potential": {"lattice_angstrom": [[12.219, 0.0, 0.0], [0.0, 12.219, 0.0], [0.0, 0.0, 32.916]], "sites_fractional": [["In", 0.0285, 0.0425, 0.473], ["In", 0.2576, 0.2438, 0.4558], ["In", 0.0431, 0.543, 0.4655], ["In", 0.2804, 0.7859, 0.4699], ["In", 0.5178, 0.0337, 0.4761], ["In", 0.7401, 0.2521, 0.4641], ["In", 0.5066, 0.5175, 0.4592], ["In", 0.7152, 0.7234, 0.4628], ["As", 0.1312, 0.3862, 0.4188], ["As", 0.3944, 0.1242, 0.4161], ["As", 0.126, 0.8867, 0.4253], ["As", 0.3762, 0.6431, 0.4183], ["As", 0.6261, 0.3812, 0.4154], ["As", 0.8815, 0.1324, 0.4223], ["As", 0.624, 0.888, 0.423], ["As", 0.8792, 0.6247, 0.4176], ["In", 0.0027, 0.256, 0.3722], ["In", 0.252, 0.0018, 0.373], ["In", 0.0025, 0.7555, 0.3733], ["In", 0.2562, 0.5074, 0.371], ["In", 0.5059, 0.2558, 0.3693], ["In", 0.7547, 0.001, 0.3737], ["In", 0.5088, 0.7613, 0.3716], ["In", 0.7575, 0.5026, 0.3703], ["As", 0.125, 0.125, 0.3248], ["As", 0.375, 0.375, 0.3248], ["As", 0.125, 0.625, 0.3248], ["As", 0.375, 0.875, 0.3248], ["As", 0.625, 0.125, 0.3248], ["As", 0.875, 0.375, 0.3248], ["As", 0.625, 0.625, 0.3248], ["As", 0.875, 0.875, 0.3248], ["In", 0.0, 0.0, 0.2784], ["In", 0.25, 0.25, 0.2784], ["In", 0.0, 0.5, 0.2784], ["In", 0.25, 0.75, 0.2784], ["In", 0.5, 0.0, 0.2784], ["In", 0.75, 0.25, 0.2784], ["In", 0.5, 0.5, 0.2784], ["In", 0.75, 0.75, 0.2784], ["As", 0.125, 0.375, 0.232], ["As", 0.375, 0.125, 0.232], ["As", 0.125, 0.875, 0.232], ["As", 0.375, 0.625, 0.232], ["As", 0.625, 0.375, 0.232], ["As", 0.875, 0.125, 0.232], ["As", 0.625, 0.875, 0.232], ["As", 0.875, 0.625, 0.232], ["In", 0.0, 0.25, 0.1856], ["In", 0.25, 0.0, 0.1856], ["In", 0.0, 0.75, 0.1856], ["In", 0.25, 0.5, 0.1856], ["In", 0.5, 0.25, 0.1856], ["In", 0.75, 0.0, 0.1856], ["In", 0.5, 0.75, 0.1856], ["In", 0.75, 0.5, 0.1856], ["As", 0.125, 0.125, 0.1392], ["As", 0.375, 0.375, 0.1392], ["As", 0.125, 0.625, 0.1392], ["As", 0.375, 0.875, 0.1392], ["As", 0.625, 0.125, 0.1392], ["As", 0.875, 0.375, 0.1392], ["As", 0.625, 0.625, 0.1392], ["As", 0.875, 0.875, 0.1392], ["In", 0.9965, 0.0039, 0.0911], ["In", 0.2438, 0.2558, 0.0942], ["In", 0.9916, 0.5078, 0.0946], ["In", 0.2531, 0.749, 0.0886], ["In", 0.4998, 0.0002, 0.096], ["In", 0.744, 0.2569, 0.0923], ["In", 0.4896, 0.5063, 0.0899], ["In", 0.7552, 0.7442, 0.0935], ["As", 0.1121, 0.3785, 0.0494], ["As", 0.3747, 0.1269, 0.0528], ["As", 0.1256, 0.8825, 0.0413], ["As", 0.3697, 0.625, 0.034], ["As", 0.6176, 0.3818, 0.0456], ["As", 0.8665, 0.1295, 0.045], ["As", 0.6282, 0.878, 0.0518], ["As", 0.86, 0.6113, 0.0451], ["In", 0.9546, 0.2949, 0.0035], ["In", 0.2762, 0.9999, 0.0013], ["In", 0.9992, 0.7356, 0.0061], ["In", 0.2003, 0.5058, 0.9938], ["In", 0.5097, 0.232, 0.005], ["In", 0.725, 0.0143, 0.0014], ["In", 0.5238, 0.7623, 0.9975], ["In", 0.7154, 0.5027, 0.9873], ["O", 0.2897, 0.07, 0.6532], ["O", 0.9242, 0.4838, 0.7082], ["O", 0.6309, 0.5864, 0.4934], ["Ti", 0.4663, 0.851, 0.5414], ["O", 0.9538, 0.7042, 0.5814], ["Ti", 0.6132, 0.5461, 0.6428], ["O", 0.6596, 0.0296, 0.7674], ["O", 0.074, 0.3425, 0.5709], ["O", 0.733, 0.7235, 0.8933], ["Sc", 0.8827, 0.9483, 0.6705], ["Ti", 0.7488, 0.2772, 0.609], ["O", 0.9608, 0.0504, 0.6186], ["O", 0.3881, 0.8354, 0.6565], ["Sc", 0.2775, 0.17, 0.6992], ["O", 0.4214, 0.1432, 0.524], ["Sc", 0.0384, 0.0855, 0.7564], ["O", 0.3813, 0.2849, 0.6714], ["O", 0.2101, 0.3683, 0.953], ["O", 0.1851, 0.136, 0.5757], ["O", 0.135, 0.2225, 0.6723], ["O", 0.7618, 0.8698, 0.6378], ["O", 0.6088, 0.8695, 0.9461], ["O", 0.1638, 0.9231, 0.6266], ["O", 0.956, 0.0129, 0.8752], ["O", 0.2048, 0.4466, 0.6597], ["O", 0.8847, 0.1081, 0.7856], ["O", 0.8633, 0.2915, 0.6606], ["O", 0.8178, 0.9728, 0.552], ["O", 0.8589, 0.7372, 0.497], ["Sc", 0.1435, 0.4828, 0.6053], ["Ti", 0.2195, 0.2445, 0.8373], ["O", 0.3611, 0.4157, 0.744], ["O", 0.963, 0.8168, 0.6452], ["O", 0.588, 0.4768, 0.9422], ["O", 0.7508, 0.0721, 0.841], ["Ti", 0.2868, 0.9964, 0.7836], ["Sc", 0.9708, 0.5817, 0.9304], ["O", 0.7104, 0.4713, 0.6785], ["O", 0.5708, 0.8666, 0.7064], ["O", 0.1112, 0.5027, 0.898], ["Ti", 0.8699, 0.5244, 0.7577], ["O", 0.1354, 0.4055, 0.744], ["O", 0.2426, 0.8595, 0.7971], ["Ti", 0.705, 0.2013, 0.8707], ["O", 0.625, 0.3059, 0.5753], ["O", 0.8087, 0.5222, 0.9296], ["Ti", 0.0442, 0.3338, 0.7787], ["O", 0.2633, 0.1216, 0.9574], ["O", 0.3954, 0.3459, 0.5901], ["Ti", 0.8432, 0.751, 0.6203], ["O", 0.6343, 0.1549, 0.4964], ["O", 0.5377, 0.0951, 0.6982], ["O", 0.7123, 0.1151, 0.5978], ["O", 0.7181, 0.268, 0.8178], ["O", 0.147, 0.6027, 0.819], ["Ti", 0.3112, 0.9395, 0.629], ["O", 0.2756, 0.6276, 0.7572], ["O", 0.9897, 0.4273, 0.9575], ["Ti", 0.4284, 0.2896, 0.7766], ["Sc", 0.8232, 0.6875, 0.8398], ["O", 0.3248, 0.3393, 0.8143], ["Ti", 0.6199, 0.0976, 0.6516], ["Sc", 0.0647, 0.3725, 0.6863], ["O", 0.7837, 0.3658, 0.5104], ["O", 0.9673, 0.5176, 0.5235], ["O", 0.4276, 0.294, 0.955], ["Sc", 0.12, 0.0946, 0.6314], ["O", 0.5666, 0.7837, 0.5101], ["O", 0.5634, 0.9805, 0.5424], ["O", 0.4222, 0.9675, 0.7666], ["O", 0.5767, 0.9628, 0.6326], ["Sc", 0.6707, 0.5493, 0.8949], ["O", 0.8739, 0.8662, 0.7241], ["Ti", 0.7567, 0.7845, 0.9422], ["Sc", 0.2484, 0.4766, 0.7829], ["O", 0.3551, 0.9446, 0.5766], ["Ti", 0.5457, 0.9881, 0.7364], ["Ti", 0.5102, 0.9782, 0.9424], ["O", 0.7656, 0.0808, 0.6759], ["O", 0.9951, 0.2189, 0.9455], ["O", 0.5607, 0.3576, 0.7646], ["Ti", 0.351, 0.3967, 0.5424], ["O", 0.5687, 0.1906, 0.8905], ["O", 0.7394, 0.4615, 0.7603], ["Ti", 0.8882, 0.0846, 0.5714], ["O", 0.2618, 0.5076, 0.5563], ["O", 0.7633, 0.568, 0.5489], ["O", 0.1674, 0.2469, 0.8896], ["Sc", 0.8385, 0.3508, 0.9241], ["O", 0.5863, 0.5435, 0.5876], ["Ti", 0.862, 0.1853, 0.6987], ["Ti", 0.8899, 0.99, 0.8281], ["O", 0.4999, 0.1556, 0.6147], ["O", 0.7544, 0.7657, 0.5717], ["O", 0.3682, 0.1855, 0.7485], ["Ti", 0.7411, 0.1433, 0.7859], ["Ti", 0.5357, 0.8241, 0.6548], ["O", 0.979, 0.2618, 0.7354], ["Sc", 0.627, 0.6784, 0.5532], ["Sc", 0.9136, 0.0749, 0.9272], ["Sc", 0.5293, 0.3572, 0.9057], ["O", 0.866, 0.2442, 0.5716], ["O", 0.9523, 0.4506, 0.7968], ["O", 0.2467, 0.3068, 0.5166], ["O", 0.5747, 0.6773, 0.6597], ["Sc", 0.3508, 0.4431, 0.6865], ["O", 0.3736, 0.9274, 0.4959], ["O", 0.0677, 0.7497, 0.7548], ["O", 0.0044, 0.948, 0.7897], ["O", 0.9687, 0.0718, 0.7009], ["O", 0.5397, 0.4603, 0.8593], ["O", 0.7978, 0.3423, 0.9833], ["O", 0.9991, 0.2929, 0.5014], ["Sc", 0.6546, 0.4447, 0.5408], ["O", 0.8179, 0.9467, 0.9535], ["O", 0.3553, 0.7286, 0.5304], ["O", 0.7036, 0.3562, 0.8876], ["O", 0.3676, 0.2481, 0.8825], ["O", 0.1678, 0.646, 0.6001], ["O", 0.0, 0.4638, 0.6362], ["O", 0.4768, 0.4296, 0.5138], ["O", 0.0006, 0.0985, 0.5333], ["O", 0.6366, 0.268, 0.6558], ["Ti", 0.051, 0.5109, 0.8484], ["O", 0.9635, 0.3702, 0.8795], ["Sc", 0.5673, 0.1495, 0.5544], ["O", 0.7893, 0.4211, 0.6037], ["Sc", 0.0862, 0.7876, 0.6032], ["O", 0.1522, 0.8017, 0.5478], ["Sc", 0.6519, 0.4226, 0.8153], ["O", 0.1075, 0.1998, 0.7992], ["O", 0.4997, 0.4546, 0.6586], ["Ti", 0.1172, 0.2291, 0.5388], ["O", 0.4596, 0.0077, 0.8917], ["O", 0.8987, 0.7328, 0.9525], ["Ti", 0.4846, 0.2955, 0.6315], ["O", 0.1987, 0.0487, 0.7423], ["O", 0.9513, 0.6167, 0.8671], ["O", 0.0938, 0.6252, 0.9724], ["O", 0.5377, 0.7948, 0.5882], ["O", 0.1684, 0.639, 0.4915], ["O", 0.6771, 0.6866, 0.9757], ["O", 0.2945, 0.1007, 0.8292], ["Ti", 0.88, 0.6474, 0.5379], ["Ti", 0.2916, 0.249, 0.9346], ["O", 0.1788, 0.1194, 0.491], ["O", 0.5789, 0.0875, 0.9757], ["O", 0.7279, 0.5583, 0.837], ["O", 0.8463, 0.8469, 0.8196], ["Sc", 0.6619, 0.3568, 0.7171], ["Sc", 0.2978, 0.051, 0.5331], ["Ti", 0.9223, 0.3656, 0.5364], ["Ti", 0.8557, 0.4793, 0.6517], ["Ti", 0.1888, 0.7194, 0.7833], ["Sc", 0.6851, 0.9211, 0.5828], ["O", 0.8689, 0.667, 0.7775], ["O", 0.8043, 0.619, 0.6417], ["O", 0.4064, 0.9103, 0.9746], ["O", 0.8005, 0.18, 0.9126], ["Ti", 0.935, 0.8153, 0.767], ["O", 0.4999, 0.1847, 0.8136], ["Ti", 0.0697, 0.3494, 0.9175], ["O", 0.1369, 0.3881, 0.8243], ["Ti", 0.4394, 0.1326, 0.8588], ["Ti", 0.2215, 0.6715, 0.544], ["O", 0.754, 0.2293, 0.7361]]}, "structure_after_r2scan": {"lattice_angstrom": [[12.219, 0.0, 0.0], [0.0, 12.219, 0.0], [0.0, 0.0, 32.916]], "sites_fractional": [["In", 0.0217, 0.043, 0.4733], ["In", 0.2565, 0.2336, 0.4552], ["In", 0.0443, 0.5337, 0.4643], ["In", 0.2594, 0.7885, 0.4758], ["In", 0.5163, 0.026, 0.4745], ["In", 0.7355, 0.2449, 0.461], ["In", 0.4982, 0.5149, 0.4577], ["In", 0.7075, 0.7173, 0.4633], ["As", 0.1343, 0.3799, 0.4178], ["As", 0.3927, 0.1168, 0.4151], ["As", 0.1169, 0.8849, 0.4257], ["As", 0.3667, 0.6469, 0.4204], ["As", 0.6209, 0.3786, 0.4146], ["As", 0.8796, 0.1292, 0.4206], ["As", 0.6226, 0.8827, 0.4219], ["As", 0.8774, 0.6193, 0.4183], ["In", 0.0022, 0.2552, 0.3721], ["In", 0.2475, 0.9968, 0.3734], ["In", 0.998, 0.751, 0.3738], ["In", 0.2576, 0.5079, 0.3717], ["In", 0.5018, 0.2521, 0.369], ["In", 0.7522, 0.9982, 0.3733], ["In", 0.5036, 0.7563, 0.3725], ["In", 0.7552, 0.5001, 0.3706], ["As", 0.125, 0.125, 0.3248], ["As", 0.375, 0.375, 0.3248], ["As", 0.125, 0.625, 0.3248], ["As", 0.375, 0.875, 0.3248], ["As", 0.625, 0.125, 0.3248], ["As", 0.875, 0.375, 0.3248], ["As", 0.625, 0.625, 0.3248], ["As", 0.875, 0.875, 0.3248], ["In", 0.0, 0.0, 0.2784], ["In", 0.25, 0.25, 0.2784], ["In", 0.0, 0.5, 0.2784], ["In", 0.25, 0.75, 0.2784], ["In", 0.5, 0.0, 0.2784], ["In", 0.75, 0.25, 0.2784], ["In", 0.5, 0.5, 0.2784], ["In", 0.75, 0.75, 0.2784], ["As", 0.125, 0.375, 0.232], ["As", 0.375, 0.125, 0.232], ["As", 0.125, 0.875, 0.232], ["As", 0.375, 0.625, 0.232], ["As", 0.625, 0.375, 0.232], ["As", 0.875, 0.125, 0.232], ["As", 0.625, 0.875, 0.232], ["As", 0.875, 0.625, 0.232], ["In", 0.0, 0.25, 0.1856], ["In", 0.25, 0.0, 0.1856], ["In", 0.0, 0.75, 0.1856], ["In", 0.25, 0.5, 0.1856], ["In", 0.5, 0.25, 0.1856], ["In", 0.75, 0.0, 0.1856], ["In", 0.5, 0.75, 0.1856], ["In", 0.75, 0.5, 0.1856], ["As", 0.125, 0.125, 0.1392], ["As", 0.375, 0.375, 0.1392], ["As", 0.125, 0.625, 0.1392], ["As", 0.375, 0.875, 0.1392], ["As", 0.625, 0.125, 0.1392], ["As", 0.875, 0.375, 0.1392], ["As", 0.625, 0.625, 0.1392], ["As", 0.875, 0.875, 0.1392], ["In", 0.9985, 0.0017, 0.0908], ["In", 0.2465, 0.2529, 0.0938], ["In", 0.9947, 0.5039, 0.0936], ["In", 0.2543, 0.7465, 0.0879], ["In", 0.502, 0.9982, 0.0952], ["In", 0.7465, 0.2537, 0.092], ["In", 0.4913, 0.5038, 0.0892], ["In", 0.7566, 0.7427, 0.0932], ["As", 0.114, 0.3725, 0.0486], ["As", 0.3763, 0.124, 0.0513], ["As", 0.127, 0.8796, 0.0401], ["As", 0.3697, 0.62, 0.0333], ["As", 0.6206, 0.3783, 0.0451], ["As", 0.8673, 0.1246, 0.0445], ["As", 0.6306, 0.875, 0.0507], ["As", 0.8603, 0.6081, 0.0444], ["In", 0.9574, 0.2877, 0.0024], ["In", 0.2831, 0.991, 0.0001], ["In", 0.0006, 0.7312, 0.0048], ["In", 0.1978, 0.4981, 0.9919], ["In", 0.5138, 0.2274, 0.0039], ["In", 0.7284, 0.0081, 0.9995], ["In", 0.524, 0.7574, 0.9977], ["In", 0.7227, 0.4953, 0.9865], ["O", 0.2952, 0.0534, 0.6528], ["O", 0.9301, 0.4693, 0.7098], ["O", 0.6267, 0.5742, 0.4924], ["Ti", 0.4724, 0.8409, 0.5395], ["O", 0.9602, 0.6939, 0.5775], ["Ti", 0.6177, 0.5186, 0.6381], ["O", 0.6656, 0.0092, 0.7656], ["O", 0.0757, 0.3362, 0.5683], ["O", 0.7366, 0.7164, 0.892], ["Sc", 0.8881, 0.9371, 0.6693], ["Ti", 0.7447, 0.2752, 0.6084], ["O", 0.9642, 0.0498, 0.6178], ["O", 0.3984, 0.8171, 0.6533], ["Sc", 0.2807, 0.1528, 0.699], ["O", 0.4231, 0.1315, 0.5223], ["Sc", 0.0428, 0.073, 0.7555], ["O", 0.3784, 0.2712, 0.67], ["O", 0.2146, 0.3574, 0.9526], ["O", 0.1868, 0.1264, 0.5743], ["O", 0.1396, 0.207, 0.6716], ["O", 0.7687, 0.8551, 0.6365], ["O", 0.6186, 0.871, 0.944], ["O", 0.1719, 0.9117, 0.6213], ["O", 0.962, 0.0027, 0.8746], ["O", 0.2045, 0.4355, 0.6576], ["O", 0.889, 0.0937, 0.7848], ["O", 0.8587, 0.2825, 0.6618], ["O", 0.8268, 0.9625, 0.5537], ["O", 0.852, 0.7279, 0.4965], ["Sc", 0.1384, 0.4745, 0.6044], ["Ti", 0.2259, 0.2347, 0.8366], ["O", 0.3681, 0.4057, 0.7422], ["O", 0.9741, 0.8178, 0.6389], ["O", 0.5974, 0.4643, 0.9415], ["O", 0.7548, 0.0559, 0.8403], ["Ti", 0.2918, 0.9822, 0.7831], ["Sc", 0.9742, 0.5744, 0.9291], ["O", 0.7095, 0.473, 0.6832], ["O", 0.5776, 0.8439, 0.7049], ["O", 0.1194, 0.4925, 0.8978], ["Ti", 0.8762, 0.5127, 0.7594], ["O", 0.1429, 0.3898, 0.7426], ["O", 0.2482, 0.8457, 0.7968], ["Ti", 0.7092, 0.1865, 0.8694], ["O", 0.6293, 0.294, 0.5714], ["O", 0.8134, 0.5142, 0.928], ["Ti", 0.0509, 0.3209, 0.7778], ["O", 0.2737, 0.1102, 0.9549], ["O", 0.3997, 0.3225, 0.5874], ["Ti", 0.8558, 0.7407, 0.619], ["O", 0.6343, 0.1455, 0.4942], ["O", 0.5423, 0.0736, 0.6966], ["O", 0.7204, 0.1087, 0.5969], ["O", 0.722, 0.2502, 0.8166], ["O", 0.1556, 0.5897, 0.818], ["Ti", 0.3194, 0.924, 0.6277], ["O", 0.2784, 0.6153, 0.7548], ["O", 0.9962, 0.4205, 0.9571], ["Ti", 0.4351, 0.2794, 0.7751], ["Sc", 0.8293, 0.6771, 0.8396], ["O", 0.3312, 0.3279, 0.8126], ["Ti", 0.6257, 0.0839, 0.6504], ["Sc", 0.0695, 0.3564, 0.6852], ["O", 0.7847, 0.3559, 0.5066], ["O", 0.9649, 0.5092, 0.5211], ["O", 0.4334, 0.2857, 0.9527], ["Sc", 0.1271, 0.0808, 0.6297], ["O", 0.576, 0.7736, 0.5089], ["O", 0.5698, 0.9695, 0.5408], ["O", 0.426, 0.9542, 0.7641], ["O", 0.5869, 0.9471, 0.631], ["Sc", 0.672, 0.5476, 0.8951], ["O", 0.8832, 0.8511, 0.7222], ["Ti", 0.7588, 0.7785, 0.941], ["Sc", 0.2545, 0.4647, 0.7816], ["O", 0.3643, 0.9362, 0.5758], ["Ti", 0.5521, 0.9668, 0.7345], ["Ti", 0.5153, 0.9732, 0.9414], ["O", 0.7698, 0.0672, 0.6744], ["O", 0.9986, 0.212, 0.9445], ["O", 0.5678, 0.348, 0.7654], ["Ti", 0.3537, 0.3812, 0.5414], ["O", 0.5727, 0.1797, 0.8893], ["O", 0.7499, 0.4435, 0.7633], ["Ti", 0.8833, 0.083, 0.5732], ["O", 0.2664, 0.4927, 0.5574], ["O", 0.7624, 0.5481, 0.548], ["O", 0.1709, 0.2381, 0.8888], ["Sc", 0.8425, 0.342, 0.9218], ["O", 0.5768, 0.5246, 0.5823], ["Ti", 0.8644, 0.1729, 0.6983], ["Ti", 0.8962, 0.9778, 0.8274], ["O", 0.5063, 0.1391, 0.6133], ["O", 0.7594, 0.7458, 0.5712], ["O", 0.3764, 0.1763, 0.7462], ["Ti", 0.7441, 0.125, 0.7851], ["Ti", 0.5469, 0.8056, 0.6524], ["O", 0.9831, 0.249, 0.7348], ["Sc", 0.6256, 0.6622, 0.5535], ["Sc", 0.9187, 0.0661, 0.9262], ["Sc", 0.5379, 0.3478, 0.9049], ["O", 0.8646, 0.2526, 0.5727], ["O", 0.9622, 0.4399, 0.7968], ["O", 0.2473, 0.2968, 0.5154], ["O", 0.5937, 0.6594, 0.6502], ["Sc", 0.3517, 0.4303, 0.6847], ["O", 0.3737, 0.9166, 0.4962], ["O", 0.0722, 0.7349, 0.7544], ["O", 0.0108, 0.9353, 0.7887], ["O", 0.9715, 0.0588, 0.7004], ["O", 0.5454, 0.4537, 0.8598], ["O", 0.8024, 0.3354, 0.9811], ["O", 0.003, 0.2853, 0.4981], ["Sc", 0.6478, 0.4331, 0.5351], ["O", 0.8255, 0.9408, 0.9532], ["O", 0.3669, 0.7111, 0.531], ["O", 0.7091, 0.3439, 0.884], ["O", 0.3691, 0.2361, 0.8802], ["O", 0.1692, 0.6393, 0.5961], ["O", 0.9972, 0.4428, 0.6356], ["O", 0.4731, 0.4146, 0.5099], ["O", 0.9952, 0.0993, 0.5336], ["O", 0.6346, 0.2556, 0.6554], ["Ti", 0.0583, 0.4989, 0.8483], ["O", 0.9698, 0.3654, 0.8788], ["Sc", 0.5694, 0.1384, 0.5527], ["O", 0.7544, 0.4254, 0.6137], ["Sc", 0.0921, 0.7835, 0.5943], ["O", 0.1677, 0.7918, 0.5393], ["Sc", 0.6612, 0.4089, 0.8182], ["O", 0.1134, 0.1885, 0.7982], ["O", 0.4985, 0.4385, 0.655], ["Ti", 0.1159, 0.2206, 0.5378], ["O", 0.4633, 0.9966, 0.8905], ["O", 0.8999, 0.7251, 0.9514], ["Ti", 0.4831, 0.278, 0.6313], ["O", 0.2043, 0.0362, 0.742], ["O", 0.9598, 0.6076, 0.8662], ["O", 0.0956, 0.6213, 0.9713], ["O", 0.5437, 0.7848, 0.5858], ["O", 0.1775, 0.6184, 0.4908], ["O", 0.6743, 0.6814, 0.9726], ["O", 0.2989, 0.0883, 0.8276], ["Ti", 0.8735, 0.6381, 0.5371], ["Ti", 0.2976, 0.2393, 0.9329], ["O", 0.177, 0.1096, 0.4905], ["O", 0.5824, 0.0834, 0.9745], ["O", 0.7359, 0.5465, 0.8385], ["O", 0.8524, 0.8356, 0.8187], ["Sc", 0.671, 0.3485, 0.719], ["Sc", 0.2985, 0.0413, 0.5334], ["Ti", 0.9227, 0.3586, 0.5321], ["Ti", 0.8582, 0.4714, 0.6569], ["Ti", 0.1946, 0.7055, 0.7824], ["Sc", 0.6918, 0.9048, 0.5811], ["O", 0.8729, 0.6556, 0.7778], ["O", 0.8392, 0.6141, 0.6467], ["O", 0.4146, 0.8998, 0.9743], ["O", 0.8054, 0.1706, 0.9116], ["Ti", 0.9413, 0.803, 0.7663], ["O", 0.5049, 0.1713, 0.8123], ["Ti", 0.0762, 0.3408, 0.9175], ["O", 0.144, 0.3762, 0.8236], ["Ti", 0.4434, 0.1205, 0.8573], ["Ti", 0.2351, 0.6495, 0.5425], ["O", 0.7561, 0.2126, 0.7357]]}, "definitions": "The barrier for holes is the channel's valence edge less the insulator's, and that for electrons is the insulator's conduction edge less the channel's. By our own rule, the glass's valence edge passes over one filled level for every 20 anions, which in oxides usually puts it 0.2 to 0.7 eV under the highest, and with nitrogen can put it further. Its conduction edge passes over up to as many empty levels that are spread over fewer than ten atoms.", "run_times": ["r²SCAN and HSE06 on the channel's crystal in our DFT code (8 atoms): 52 s on 16 vCPUs (AMD EPYC).", "melt, quench and vibrations of the glass with PET-MAD, 6 runs (112 atoms): 1,436 to 2,249 s each on 4 vCPUs (AMD EPYC, Intel Xeon).", "r²SCAN relaxation of the glass in our DFT code, 6 runs (112 atoms): 162 to 376 s each on 16 vCPUs (AMD EPYC, Intel Xeon).", "levels of the glass in our DFT code, once with HSE06 and twice with dielectric-dependent PBE0, 6 runs (112 atoms): 349 to 673 s each on 16 vCPUs (AMD EPYC, Intel Xeon).", "melt and quench of the insulator on the channel with PET-MAD, 10 runs (254 atoms): 807 to 1,622 s each on 16 vCPUs (AMD EPYC, Intel Xeon).", "r²SCAN relaxation of the stack in our DFT code, 10 runs (254 atoms): 302 to 685 s each on 16 vCPUs (AMD EPYC, Intel Xeon)."]}